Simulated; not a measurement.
{"formula": "Rb2TlTaSe4", "space_group": "I-42m", "property": "spin–orbit splittings at the band edges", "method": {"name": "r²SCAN with spin–orbit coupling", "program": "dft", "known_error": "In our tests on 11 semiconductors with no atom heavier than tellurium, r²SCAN's split-off energies were typically 5% under the measured ones (in Carrier and Wei, arXiv:cond-mat/0403409), while its gaps are usually too narrow, and its spin splittings have had only one test against measurement (Sakano et al., arXiv:1205.3005)."}, "notes": ["The bands, and so the gap, were made self-consistent with spin–orbit coupling, with no atom moved.", "Coordinates of k are in the reciprocal axes of the conventional cell.", "The remaining notes are on the crystal's structure and ground state.", "The gap in r²SCAN+rVV10 is typically 20 to 30% too narrow, by our tests."], "structure": {"cell": {"a": 8.209, "c": 7.876}, "sites": [["Rb", "4c", 0, 0.5, 0], ["Tl", "2a", 0, 0, 0], ["Ta", "2b", 0, 0, 0.5], ["Se", "8i", 0.1653, 0.1653, 0.3156]], "relaxed_in": "r²SCAN+rVV10", "starting_structure": "a calculated one from the Open Quantum Materials Database"}, "values": {"r²SCAN_gap_without_the_coupling_eV": 2.45, "r²SCAN_gap_with_the_coupling_eV": 2.42, "valence_top_at": "near k = (0.46, 0, 0.5)", "conduction_bottom_at": "zone-boundary point k = (1, 0, 0)", "valence_spin_splitting_meV": 9, "valence_spin_splitting_coefficient_α_eV_Å": 0.16, "conduction_spin_splitting_meV": 0, "conduction_spin_splitting_coefficient_α_eV_Å": 0.08}, "ground_state": {"method": "r²SCAN+rVV10", "program": "dft", "energy_above_hull_meV_per_atom": 22, "magnetic_order": "none"}, "notes_on_the_results": {"notes": ["Without the coupling, neither edge is a threefold level that lies clear of the other bands, so no split-off energy is given.", "Spins at the valence edge: the band's two branches lie 8.7 meV apart. The edge lies 0.032 Å⁻¹ from the zone-boundary point k = (0.5, 0, 0.5), where time reversal makes them meet, and 1.9 meV higher than the band there. Near that point they part by 2αk, with a linear coefficient α of 0.16 eV Å along [3 0 2] and next to nothing across it. The spins keep mostly to one axis, along [2 0 −1]. Their component along it makes up 96% of their squared length, with each direction of k weighted by its splitting squared. The points that are equivalent to it, or nearly, have other axes, and over them all the share is 40%. Rashba's pattern makes up 23% of the spins' squared length, with the same weights.", "Spins at the conduction edge: the band's two branches lie within 1 meV of each other. Near the zone-boundary point k = (1, 0, 0) they part by 2αk, with a linear coefficient α of 0.08 eV Å across [0 0 1] and next to nothing along it. The spins turn the opposite way to k as k goes round the point, in Dresselhaus's pattern. Their component along any one axis makes up at most 50% of their squared length, with each direction of k weighted by its splitting squared. Rashba's pattern makes up 0% of the spins' squared length, with the same weights."]}, "run_times": {"this_property": ["r²SCAN single point, 2 runs (8 atoms): 9 s (32 k-points) and 16 s (192 k-points) on 4 vCPUs (Intel Xeon).", "r²SCAN single point with band energies, 2 runs (8 atoms, 32 k-points): 12 s (bands at 23 k-points) and 16 s (bands at 37 k-points) on 4 vCPUs (Intel Xeon).", "r²SCAN+SOC single point with band energies (8 atoms, 32 k-points, with a search for the band edges over many further k-points): 32 s on 16 vCPUs (Intel Xeon).", "Together these used 12 vCPU-minutes."]}}